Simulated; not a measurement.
{"formula": "Ca3Sn4Te8", "space_group": "C2/m", "property": "relaxed structure and formation energy", "method": {"name": "r²SCAN+rVV10", "program": "dft"}, "notes": ["A learned potential took the relaxation's first steps, and DFT finished it. No distortion of lower symmetry was looked for, except any that an order of spins or orbitals brings, so the crystal may be unstable against one.", "The values with spin–orbit coupling rest on a further run, with no atom moved. All the others leave it out.", "The hull is built from a list of measured and predicted phases of these elements, in the same method. Most of those were relaxed by a learned potential and then loosely by DFT, which in a few left the potential's cell as it was.", "The states at the Fermi level are averaged over about 0.1 eV.", "A label such as Ca1 counts that element's sites, in the structure's order.", "The formation energy is relative to fcc Ca, grey Sn and trigonal Te.", "Our list of phases has no other structure of this formula, so none was compared."], "values": {"formation_energy_eV_per_atom": -0.868, "energy_above_hull_meV_per_atom": 58, "cohesive_energy_eV_per_atom": 3.57, "band_gap_eV": 0.0, "states_at_fermi_level_per_eV_per_atom": 0.23, "unenhanced_sommerfeld_coefficient_mJ_per_K2_per_mol_of_atoms": 0.53, "density_g_per_cm3": 5.4, "volume_Å3_per_atom": 33.11, "magnetic_order": "none", "formation_energy_with_spin_orbit_eV_per_atom": -0.859, "band_gap_with_spin_orbit_eV": 0.0, "states_at_fermi_level_with_spin_orbit_per_eV_per_atom": 0.23, "dimensions_of_bonding": 3, "is_polar": false, "nearest_neighbours_Å": {"Sn–Te": 3.03, "Ca–Te": 3.13}, "neighbours": {"Ca1 and Ca2": "6 Te at 3.13 to 3.16 Å [CaTe₆ octahedron, angles 86 to 94°]", "Sn1 and Sn3": "6 Te at 3.13 to 3.16 Å [SnTe₆ octahedron]", "Sn2": "6 Te (2 at 3.03, 2 at 3.06 and 2 at 3.08 Å) [SnTe₆ octahedron]", "Te1": "3 Ca (2 at 3.13 and 1 at 3.14 Å) and 3 Sn (1 at 3.14 and 2 at 3.16 Å)", "Te2": "3 Sn (1 at 3.06 and 2 at 3.13 Å) and 2 Ca at 3.16 Å", "Te3": "4 Sn (1 at 3.08, 2 at 3.14 and 1 at 3.15 Å) and 1 Ca at 3.16 Å", "Te4": "2 Sn at 3.03 and 3.14 Å and 3 Ca (1 at 3.13 and 2 at 3.14 Å)"}, "lowest_mixture_of_other_formulas": [{"formula": "Sn4Te5", "space_group": "P-3m1", "share_of_atoms": 0.6, "formation_energy_eV_per_atom": -0.26, "structure_is_by_analogy": true}, {"formula": "CaTe", "space_group": "Fm-3m", "share_of_atoms": 0.4, "formation_energy_eV_per_atom": -1.927, "structure_is_from": "the Materials Project"}], "energy_above_that_mixture_meV_per_atom": 58}, "structure": {"cell": {"a": 12.532, "b": 12.56, "c": 8.83, "beta": 134.39}, "sites": [["Ca", "2a", 0, 0, 0], ["Ca", "4e", 0.25, 0.25, 0], ["Sn", "2b", 0, 0.5, 0], ["Sn", "2d", 0, 0.5, 0.5], ["Sn", "4f", 0.25, 0.25, 0.5], ["Te", "4g", 0, 0.2499, 0], ["Te", "4h", 0, 0.2563, 0.5], ["Te", "4i", 0.2549, 0, 0.5005], ["Te", "4i", 0.2598, 0, 0.02]], "relaxed_in": "r²SCAN+rVV10", "before_relaxation": {"source": "a calculated one from the Alexandria database", "space_group": "C2/m", "cell": {"a": 12.674, "b": 12.704, "c": 8.941, "beta": 134.45}, "sites": [["Ca", "2a", 0, 0, 0], ["Ca", "4e", 0.25, 0.25, 0], ["Sn", "2b", 0, 0.5, 0], ["Sn", "2d", 0, 0.5, 0.5], ["Sn", "4f", 0.25, 0.25, 0.5], ["Te", "4g", 0, 0.2497, 0], ["Te", "4h", 0, 0.2576, 0.5], ["Te", "4i", 0.2564, 0, 0.4994], ["Te", "4i", 0.2606, 0, 0.0227]]}}, "notes_on_the_results": {"notes": ["Through its 6 Te, Ca1 shares edges with 4 Ca and 6 Sn, and corners with 6 Sn. Through its 6 Te, Ca2 shares edges with 2 Ca and 8 Sn, and corners with 6 Ca (Ca–Te–Ca 175 to 180°). Through its 6 Te, Sn1 shares edges with 4 Ca and 6 Sn, and corners with 6 Ca. Through its 6 Te, Sn2 shares edges with 6 Ca and 6 Sn. Through its 6 Te, Sn3 shares edges with 6 Ca and 4 Sn, and corners with 6 Sn (Sn–Te–Sn 177 to 180°).", "No moments survive from a start with parallel spins.", "It has no gap, as the valence and conduction bands overlap, by at least 0.49 eV.", "With spin–orbit coupling it has no gap, as the valence and conduction bands overlap by at least 0.46 eV. Without it there is none, as they overlap by at least 0.49 eV. The two overlaps come from different k-points, so a change in them needn't all be the coupling's."], "on_the_method": {"known_error": "On compounds with a large volume per atom in our tests, it missed measured formation enthalpies by 0.06 eV per atom and volumes by 1.7% on average. Its competing phases and elements may have used any of our builds. Put on one zero, their energies agreed within 0.13 meV per atom in nine of ten, but about one magnetic run in fifty ended in another state."}}, "run_times": {"relaxation_and_ground_state": ["The learned potential PET-MAD, first guess at the structure, which DFT may not use (15 atoms): 14 s on 4 vCPUs (Intel Xeon).", "r²SCAN+rVV10 single point, 4 runs (15 atoms): from 11 s (3×3×3 k-mesh, spin-polarised) to 22 s (4×4×4 k-mesh, spin-polarised, light settings) on 16 vCPUs, summing to 57 s.", "r²SCAN+rVV10 relaxation (15 atoms, 75 k-points, 5 steps): 12 s on 16 vCPUs (AMD EPYC).", "r²SCAN+rVV10 single point with band energies, 3 runs (15 atoms, 5×5×5 k-mesh): from 14 s (bands at 15 k-points) to 57 s (bands at 146 k-points) on 16 vCPUs, summing to 1.9 min.", "r²SCAN+rVV10 single point with density of states (15 atoms, 48 k-points, 384-point k-mesh for the density of states): 51 s on 16 vCPUs (Intel Xeon).", "r²SCAN+rVV10+SOC single point with density of states (15 atoms, 48 k-points, 384-point k-mesh for the density of states): 1.9 min on 16 vCPUs (Intel Xeon).", "r²SCAN+rVV10+SOC single point with band energies (15 atoms, 48 k-points, bands at 13 k-points): 19 s on 16 vCPUs (AMD EPYC).", "Together these used 98 vCPU-minutes."]}}